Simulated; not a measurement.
{"formula": "AgCrSnCl6", "space_group": "P312", "property": "effective masses", "method": {"name": "r²SCAN+U+rVV10 without spin–orbit coupling or phonons, as the bare bands' conductivity masses, averaged over each edge's carriers at 300 K", "program": "The DFT code and BoltzTraP2 26.3.1", "known_error": "We have no test on magnets, whose masses depend strongly on the functional and the U."}, "notes": ["A carrier's mass is the harmonic mean over directions.", "The distance to the next band is the least at one k-point, among the states within 0.1 eV of the edge.", "The masses are averaged over magnetic domains.", "Spin–orbit coupling on its heavy atoms can change the masses markedly.", "The moments are held in their order, which a real crystal may have lost at 300 K. Another order, even of nearly the same energy, can halve or double a heavy mass.", "These masses can depend strongly on the U, and with the same U two codes differed by a quarter in one of our tests. Real carriers in such a crystal may hop as small polarons, which are left out.", "The remaining notes are on the crystal's structure and ground state.", "In our tests on five chlorides and bromides, the gap in r²SCAN with a U was up to 1.5 eV too narrow.", "r²SCAN+U+rVV10 can choose the wrong magnetic order, or give one to a crystal that really has none."], "caution": "Some of these results are doubtful; see the notes after them.", "values": {"electron_mass_mₑ": 1.9, "electron_masses_by_direction_mₑ": {"in the ab plane": 2.3, "along c": 1.5}, "electron_density_of_states_mass_mₑ": 2.8, "effective_density_of_conduction_states_at_300_K_per_cm3": 1.2e+20, "distance_to_the_next_conduction_band_of_its_spin_eV": 0.14, "hole_mass_mₑ": 1.3, "hole_masses_by_direction_mₑ": {"in the ab plane": 1.4, "along c": 1.2}, "hole_density_of_states_mass_mₑ": 1.9, "effective_density_of_valence_states_at_300_K_per_cm3": 6.7e+19, "distance_to_the_next_valence_band_of_its_spin_eV": 0.03}, "structure": {"cell": {"a": 6.564, "c": 5.926}, "sites": [["Ag", "1a", 0, 0, 0], ["Cr", "1c", "1/3", "2/3", 0], ["Sn", "1f", "2/3", "1/3", 0.5], ["Cl", "6l", 0.0413, 0.3706, 0.2325]], "relaxed_in": "r²SCAN+U+rVV10 (U = 1 eV on Cr)", "starting_structure": "a calculated one from the Alexandria database"}, "ground_state": {"method": "r²SCAN+U+rVV10", "program": "dft", "energy_above_hull_meV_per_atom": 65, "magnetic_order": "antiferromagnetic"}, "notes_on_the_results": {"notes": ["The gap of these bands, 1.12 eV, is well under HSE06's, 2.07, but HSE06 can overstate the gaps of such compounds, so either may be the nearer.", "The magnetic cell is twice as large as the crystal's primitive cell. That folds the bands, so the next band can be the same one, brought from another wavevector."]}, "run_times": {"this_property": ["r²SCAN+U+rVV10 single point with band energies, 6 runs (18 atoms, 144 k-points, spin-polarised): from 62 s (bands at 39 k-points) to 8.8 min (bands at 320 k-points) on 16 vCPUs, summing to 18 min.", "BoltzTraP2, band interpolation and Boltzmann transport (18 atoms, 14 bands, 530 irreducible k-points): 6 s on 4 vCPUs (Intel Xeon).", "Together these used 4.7 vCPU-hours."]}}